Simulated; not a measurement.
{"formula": "CoP2O6", "space_group": "C2/c", "property": "refractive index and optical absorption", "method": {"name": "r²SCAN+U by independent particles, moved to HSE06's gap, without excitons, local fields, phonons or spin–orbit coupling", "program": "dft", "known_error": "We have no test on magnets, and in our tests on 54 other crystals with direct gaps over 1.2 eV, it missed the refractive index measured below the gap by 3% on average."}, "notes": ["In a magnet one shift for all transitions is crude, and those within an ion's own shell, which colour many such crystals, are missing.", "The onsets share the error of HSE06's gap. In our tests on 44 magnetic insulators of 3d metals, HSE06 missed the measured gap, mostly an edge of absorption, by 0.7 eV on average, and was usually too wide.", "The remaining notes are on the crystal's structure and ground state.", "A crystal with this formula and space group has been made, but this one began from another, predicted structure, and needn't have the same arrangement of atoms.", "In our tests on oxides, the gap in r²SCAN with a U missed measured ones by 0.5 eV on average, and was about as often too wide as too narrow.", "r²SCAN+U can choose the wrong magnetic order, or give one to a crystal that really has none."], "caution": "The crystal's structure or ground state is in some doubt; see the notes after the results.", "values": {"refractive_index_at_long_wavelengths": 1.66, "electronic_permittivity": 2.76, "refractive_index_at_589_nm": 1.67, "refractive_index_at_589_nm_by_polarisation": {"at 8° from c": 1.65, "along b": 1.68, "nearly perpendicular to the bc plane": 1.69}, "birefringence_at_long_wavelengths": 0.042, "birefringence_at_589_nm": 0.044, "abbe_number": 69, "onset_of_direct_absorption_at_1_per_μm_eV": 5.04, "onset_above_band_gap_eV": 0.13, "onset_of_direct_absorption_at_10_per_μm_eV": 7.22, "direct_absorption_at_589_nm_per_μm": 0, "efficiency_of_an_ideal_solar_cell_0.5_μm_thick_by_direct_absorption_percent": 0.0}, "structure": {"cell": {"a": 9.793, "b": 8.872, "c": 4.994, "beta": 108.43}, "sites": [["Co", "4e", 0, 0.1127, 0.25], ["P", "8f", 0.2118, 0.4106, 0.2398], ["O", "8f", 0.15, 0.2571, 0.1921], ["O", "8f", 0.127, 0.0713, 0.6597], ["O", "8f", 0.1467, 0.4946, 0.4565]], "relaxed_in": "r²SCAN+U (U = 2.3 eV on Co)", "starting_structure": "a calculated one from the Alexandria database"}, "ground_state": {"method": "r²SCAN+U", "program": "dft", "energy_above_hull_meV_per_atom": 0, "magnetic_order": "antiferromagnetic"}, "notes_on_the_results": {"notes": ["Every transition is moved up by 1.12 eV, which makes the least direct gap 4.93 eV, as in HSE06. That is also its band gap, to within 0.02 eV.", "The transition across r²SCAN+U's least direct gap is forbidden or nearly so: its Kane energy 2|p|²/m is under 0.01 eV. No transition at that point up to 3.0 eV higher has a mean Kane energy of 1 eV.", "Some polarisation reaches 1 per μm at 5.03 eV, and each has done so by 5.52 eV. But they don't all reach it at once until 6.32 eV.", "The remaining notes are on the crystal's structure and ground state.", "The crystal's relaxation moved far from the starting structure."]}, "run_times": {"this_property": ["HSE06 single point with band energies (36 atoms, 16 k-points, bands at 5 k-points, spin-polarised): 72 s on 16 vCPUs (AMD EPYC).", "r²SCAN+U single point with independent-particle optics (36 atoms, 112 k-points, 56-point k-mesh for the optics, 241 bands, k·p interpolation between the k-points, spin-polarised): 1.9 min on 16 vCPUs (AMD EPYC).", "r²SCAN+U single point with independent-particle optics (36 atoms, 112 k-points, 1 k-point for the optics, 78 empty bands, spin-polarised): 55 s on 16 vCPUs (AMD EPYC).", "Together these used 64 vCPU-minutes."]}}